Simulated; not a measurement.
{"title": "CHF₃ breaking the Si–O back bond of (*O)₃SiF, on α-cristobalite SiO₂(101) with 4.9 F per nm²", "sort": "cleavage of a back bond", "process": "chemical etching, by neutral molecules or atoms in a vacuum, with no ions, light or solvent", "equation": "(*O)₃SiF + CHF₃(g) → (*O)₂SiF₂ + *OCHF₂", "notation": "A star marks an atom that is bound to the rest of the solid, a dot a dangling bond, and (g) one molecule or atom in the gas.", "surface": "α-cristobalite SiO₂(101) with 4.9 F per nm².", "molecules": ["CHF₃, trifluoromethane"], "series": [{"series": "A molecule breaks one of a surface atom's bonds (the proton's relay: none; the surface: α-cristobalite SiO₂(101) with 4.9 F per nm²; the site: 1; the bond: to *O (a back bond); the atom's end groups: F; the atom's bonds to the solid: 3)", "what_changes": "the etchant", "here": "CHF₃"}, {"series": "A molecule breaks one of a surface atom's bonds (the etchant: CHF₃; the proton's relay: none; the atom's end groups: F; the atom's bonds to the solid: 3; the kind of bond: one to the solid)", "what_changes": "the surface and its site", "here": "α-cristobalite SiO₂(101) with 4.9 F per nm²; site 1; (*O)₃SiF; bond to *O (a back bond)"}, {"series": "A molecule breaks one of a surface atom's bonds (the etchant: CHF₃; the proton's relay: none; the surface: α-cristobalite SiO₂(101) with 4.9 F per nm²; the site: 1; the atom's end groups at first: F; the kind of bond: one to the solid; the earlier steps' gas: HF)", "what_changes": "the number of earlier steps on that atom", "here": "0, (*O)₃SiF, bond to *O (a back bond)"}], "method": {"slab": "The slab was cut from the bulk crystal, with two sheets of tetrahedra. Its lowest layers are held at the bulk's places, and their cut bonds are capped with H. Its top was annealed with the learned potential PET-MAD-S 1.6, and r²SCAN+rVV10 then chose among several forms. For this record DFT relaxed all but the 40 held atoms of the slab's 104 (Si₃₂H₈O₅₆F₈), in a periodic cell of 12.86 by 12.86 Å at 99° (1.63 nm²) that is 22.5 Å high. The cell's sides and the held atoms' places were set beforehand, with our DFT code, another plane-wave PAW code.", "dft": "Plane-wave PAW DFT in VASP 6.6.1, with a cutoff of 500 eV, the Γ point alone, Gaussian smearing of 0.01 eV and a dipole correction. Each gas is one molecule in a box, at the same cutoff. The PAW datasets are VASP's C_GW_new, F_GW_new, H_GW, O_GW_new and Si, whose projectors are applied in real space on slabs. Structures were converged on r²SCAN+rVV10's own forces, to 0.03 eV/Å unless a doubt says otherwise, by our optimiser, in which a learned potential only chooses the next point. Each energy is then a single point from a fresh start, with its total moment held at a whole number. Where a closed shell on a slab had orbitals that polarise easily, or a narrow gap, a start with opposed moments was tried too, and a triplet if that won, if the gap was narrow or, in r²SCAN+rVV10, if one atom had filled and empty levels close together. A molecule with a small gap was tried at other total moments. Other methods began from r²SCAN+rVV10's moments, and on a slab kept an open shell's total. The lowest state is given, and that search can miss a lower one. The values in HSE06-D3(BJ), rev-vdW-DF2 and RPBE are such single points on r²SCAN+rVV10's structures, and not those methods' own minima or saddles. RPBE has no dispersion term, so can put a state that dispersion binds, as it does a large adsorbed molecule, far too high. Short launches in RPBE start each run, seed its spins, and print the charges of r²SCAN+rVV10's orbitals, which they then hold still. Their energies and forces, of which VASP can warn, aren't used. HSE06's exact exchange is on VASP's coarser grid (PRECFOCK = Fast), which by an estimate puts about 1% of such cases off by 0.02 to 0.05 eV, or over 10% of a small value.", "search": "Paths were searched with the potential PET-MAD (PET-MAD-S 1.6, learned from r²SCAN without spin), with D3(BJ) added. From 3 choices of reacting atoms it relaxed 107 poses with the bonds half made, tried to climb from 13 of them to saddles, and drove the bonds from 10 other starts, and found 18 paths, repeats included. 7 of the lowest paths were then tried in DFT. The record gives one that runs downhill from the gas if there is one, and otherwise the lowest, preferring those without side reactions. Each saddle has a negative curvature in DFT, and was followed down on both sides. A lower path, or another reaction altogether, may exist. Any barrier between the gas and the path's start wasn't searched for in DFT. Beside those counts, a second search from 28 new starts, with another learned potential, offered DFT two further paths. The path that is given came from it. The lowest product was also sought by a second search, from new starts.", "clusters": "A value “on a cluster” is the slab's in HSE06-D3(BJ), plus the named method's less HSE06-D3(BJ)'s on CH6F4O3Si2, which is cut from each structure around the reacting atoms, with H on its 5 cut bonds. A gas is its own cluster. Those runs are PySCF's, all-electron and scalar-relativistic (X2C), with density fitting and no counterpoise correction. The functionals are in x2c-TZVPPall with added diffuse functions, and the VV10 and rVV10 terms are evaluated on densities that were converged without them. CCSD(T) is on restricted Hartree–Fock orbitals in x2c-TZVPPall, with a frozen core, and without the empty natural orbitals that MP2 and HSE06 hardly fill. MP2 adds those orbitals and the step to x2c-QZVPPall with diffuse functions, without extrapolating. Whatever the cluster leaves out, such as most of a molecule's binding by dispersion, stays the hybrid's. As a test of the cut, the change from r²SCAN+rVV10 to HSE06-D3(BJ) in the barrier differs by 0.05 eV between cluster and slab, or 2% of that value. In six steps of deposition, ωB97M-V's values on a cluster lay a mean 0.07 eV (6%) from its values on the whole slab in our DFT code, mostly binding more, and 0.19 eV (25%) for one adsorption.", "zero_point_terms": "They are harmonic, from the vibrations of 11 atoms at and around the reacting bonds, with all the others held. DFT's are from central differences of 0.03 Å, which soften the turning of an X–H, so that a free H₂'s or HF's reads up to about 200i cm⁻¹. "}, "known_errors": ["Where 17 saddles from the same search were set against experiments, mostly for small molecules on silicon and metals, r²SCAN+rVV10's energy from the gas was off by 0.38 eV on average (70% of their mean size), and too low in 16. Against seven measured activation energies of eliminations from silanes, halodisilanes and germanes in the gas, r²SCAN+rVV10 with zero-point terms was off by 0.18 eV on average (8%), and missed our mark on the changes between like reactions (0.28 eV off, or about 100% of their mean size). On those molecules ωB97M-V (7%) and CCSD(T) (5%) met our marks. The highest step of one atom's removal didn't predict the measured activation energies of eight whole etches of Si and SiO₂, and missed our mark. Three of those, all by halogens or their atoms, had a stage for which no path to a stable product was found, and the other five were off by 0.8 eV on average (about 80%). These checks, and any counts of repeated searches, are from calculations in our DFT code, another code. The quickest 26 of 28 steps that were searched afresh in both codes had the same sort of outcome, though in one a search found only a part of the path. Their r²SCAN+rVV10 barriers and other energies differed by a mean 0.018 eV (under 2%), and by at most 0.05 eV but for two reaction energies (0.13 and 0.28 eV), whose searches probably found different products. The other 2 weren't compared.", "In a random 44 steps with a whole barrier, a harder search from another seed moved that by a mean 0.04 eV (3%), and lowered no highest saddle by over 0.05 eV, but in two it found only a barrier 0.3 or 0.5 eV (5 or 48%) higher. Of eight with a partial or stray path, it lowered one by 1.05 eV (75% of those barriers' mean). Of 11 with no barrier, it gave a saddle in one. ", "Energies are electronic ones, extrapolated to no smearing, with no zero-point, thermal or entropy terms and no spin–orbit coupling. They hold for this slab and coverage, and the slab's size wasn't varied for this case."], "reacting_bonds": {"mechanism_searched": "The reacting Si atom gains F, and the O atom from which it parts gains CHF₂.", "site_and_mechanism": "directly", "bonds_to_form": ["Si81–F107", "O85–C105"], "bonds_to_break": ["F107–C105", "Si81–O85"]}, "outcome": "One saddle was found on the path.", "values": [{"quantity": "barrier", "definition": "The energy of the saddle less that of the path's start.", "eV": {"r²SCAN+rVV10": 2.8, "CCSD(T) on a cluster": 3.12, "HSE06-D3(BJ)": 3.05, "rev-vdW-DF2": 2.68, "RPBE": 2.97, "ωB97M-V on a cluster": 2.95}, "agreement": "The slab's 3 methods with dispersion span 0.37 eV, or 13% of r²SCAN+rVV10's value.", "zero_point_term_to_add_eV": {"r²SCAN+rVV10": -0.05}}, {"quantity": "saddle's energy from the gas", "definition": "The energy of the saddle less that of the reactants apart. It's negative where the saddle lies below the gas's level.", "eV": {"r²SCAN+rVV10": 2.53, "CCSD(T) on a cluster": 2.93, "HSE06-D3(BJ)": 2.88, "rev-vdW-DF2": 2.48, "RPBE": 3.1, "ωB97M-V on a cluster": 2.75}, "agreement": "The slab's 3 methods with dispersion agree on the sign, and span 0.40 eV, or 16% of r²SCAN+rVV10's value. RPBE, without dispersion, has the same sign as r²SCAN+rVV10.", "zero_point_term_to_add_eV": {"r²SCAN+rVV10": -0.04}}, {"quantity": "reverse barrier", "definition": "The energy of the saddle less that of the path's end.", "eV": {"r²SCAN+rVV10": 2.18, "CCSD(T) on a cluster": 2.36, "HSE06-D3(BJ)": 2.25, "rev-vdW-DF2": 1.9, "RPBE": 1.53, "ωB97M-V on a cluster": 2.18}, "agreement": "The slab's 3 methods with dispersion span 0.35 eV, or 16% of r²SCAN+rVV10's value.", "zero_point_term_to_add_eV": {"r²SCAN+rVV10": -0.09}}, {"quantity": "largest rise", "definition": "Each method's own largest rise from one state to a later one, between the reactants and the products, among the states that it calculated. In r²SCAN+rVV10 it's from the path's start to the saddle.", "eV": {"r²SCAN+rVV10": 2.8, "CCSD(T) on a cluster": 3.12, "HSE06-D3(BJ)": 3.05, "rev-vdW-DF2": 2.68, "RPBE": 3.1, "ωB97M-V on a cluster": 2.95}, "agreement": "The slab's 3 methods with dispersion span 0.37 eV, or 13% of r²SCAN+rVV10's value.", "zero_point_term_to_add_eV": {"r²SCAN+rVV10": -0.05}}, {"quantity": "adsorption energy", "definition": "The energy of the path's start less that of the reactants apart. It's negative where the gas binds, before it reacts. Only places near the reacting sites were searched.", "eV": {"r²SCAN+rVV10": -0.28, "CCSD(T) on a cluster": -0.19, "HSE06-D3(BJ)": -0.18, "rev-vdW-DF2": -0.2, "RPBE": 0.13, "ωB97M-V on a cluster": -0.2}, "agreement": "The slab's 3 methods with dispersion agree on the sign, and span 0.10 eV, or 36% of r²SCAN+rVV10's value. RPBE, without dispersion, has the opposite sign to r²SCAN+rVV10.", "zero_point_term_to_add_eV": {"r²SCAN+rVV10": 0.01}}, {"quantity": "reaction energy", "definition": "The energy of the path's end less that of the reactants apart. It's negative where the step releases energy. The product is the minimum in which this path ends, and may not be the lowest.", "eV": {"r²SCAN+rVV10": 0.35, "CCSD(T) on a cluster": 0.57, "HSE06-D3(BJ)": 0.62, "rev-vdW-DF2": 0.58, "RPBE": 1.58, "ωB97M-V on a cluster": 0.56}, "agreement": "The slab's 3 methods with dispersion agree on the sign, and span 0.27 eV, or 77% of r²SCAN+rVV10's value. RPBE, without dispersion, has the same sign as r²SCAN+rVV10.", "zero_point_term_to_add_eV": {"r²SCAN+rVV10": 0.05}}, {"quantity": "reaction energy to the lowest product found", "definition": "The same equation's energy, to the lowest product of a separate search over sites and conformers, which a learned potential proposed and DFT relaxed. No path to that product was calculated. This case's series take this value. Its route or site: directly. In it Si81 is bonded to F107, F101, O57 and O78; O85 is bonded to C105 and Si61; C105 is bonded to H106, F108, F109 and O85; F107 is bonded to Si81.", "eV": {"r²SCAN+rVV10": 0.28, "HSE06-D3(BJ)": 0.52, "rev-vdW-DF2": 0.48, "RPBE": 1.36}, "agreement": "The slab's 3 methods with dispersion agree on the sign, and span 0.24 eV, or 86% of r²SCAN+rVV10's value. RPBE, without dispersion, has the same sign as r²SCAN+rVV10."}], "rate_constants": {"about": "log₁₀ of rates in s⁻¹ over one saddle at one site, by harmonic transition-state theory. Each takes its method's energies, and r²SCAN+rVV10's quantum vibrations of the atoms that the zero-point terms cover, with those under 50 cm⁻¹ raised to that. The spread is that of the methods with dispersion. It isn't the whole error, since tunnelling, other paths, anharmonic motion and the other atoms' entropy are left out. None is given where a barrier is too low for the theory, or from a molecule that the method binds by under 3kT. They haven't been checked against measurements, and aren't rates of growth or etching.", "tables": [{"of": "From the gas over the saddle. It's for a free site and an ideal gas at 1 Torr, and holds while adsorbed molecules mostly desorb again. None is given where they would mostly fill the site.", "rates": [{"celsius": 25, "log10_per_second": {"r²SCAN+rVV10": -41.2, "CCSD(T) on a cluster": -48.0, "HSE06-D3(BJ)": -47.1, "rev-vdW-DF2": -40.3, "RPBE": -50.9, "ωB97M-V on a cluster": -44.9}, "spread_in_decades": 7.7}, {"celsius": 250, "log10_per_second": {"r²SCAN+rVV10": -22.6, "CCSD(T) on a cluster": -26.5, "HSE06-D3(BJ)": -26.0, "rev-vdW-DF2": -22.2, "RPBE": -28.2, "ωB97M-V on a cluster": -24.7}, "spread_in_decades": 4.3}, {"celsius": 600, "log10_per_second": {"r²SCAN+rVV10": -12.5, "CCSD(T) on a cluster": -14.9, "HSE06-D3(BJ)": -14.6, "rev-vdW-DF2": -12.3, "RPBE": -15.8, "ωB97M-V on a cluster": -13.8}, "spread_in_decades": 2.6}]}, {"of": "From the path's start over the saddle. The molecule can desorb instead, so this doesn't rank gases by how readily they react.", "rates": [{"celsius": 25, "log10_per_second": {"r²SCAN+rVV10": -35.1, "CCSD(T) on a cluster": -40.4, "HSE06-D3(BJ)": -39.3, "rev-vdW-DF2": -33.0, "RPBE": null, "ωB97M-V on a cluster": -37.5}, "spread_in_decades": 7.4}, {"celsius": 250, "log10_per_second": {"r²SCAN+rVV10": -15.0, "CCSD(T) on a cluster": -18.0, "HSE06-D3(BJ)": -17.4, "rev-vdW-DF2": -13.8, "RPBE": null, "ωB97M-V on a cluster": -16.4}, "spread_in_decades": 4.2}, {"celsius": 600, "log10_per_second": {"r²SCAN+rVV10": -4.3, "CCSD(T) on a cluster": null, "HSE06-D3(BJ)": null, "rev-vdW-DF2": null, "RPBE": null, "ωB97M-V on a cluster": null}}]}, {"of": "Backwards from the path's end over the saddle.", "rates": [{"celsius": 25, "log10_per_second": {"r²SCAN+rVV10": -22.2, "CCSD(T) on a cluster": -25.3, "HSE06-D3(BJ)": -23.5, "rev-vdW-DF2": -17.6, "RPBE": -11.2, "ωB97M-V on a cluster": -22.3}, "spread_in_decades": 7.7}, {"celsius": 250, "log10_per_second": {"r²SCAN+rVV10": -6.7, "CCSD(T) on a cluster": -8.5, "HSE06-D3(BJ)": -7.5, "rev-vdW-DF2": -4.1, "RPBE": -0.5, "ωB97M-V on a cluster": -6.8}, "spread_in_decades": 4.4}, {"celsius": 600, "log10_per_second": {"r²SCAN+rVV10": 1.5, "CCSD(T) on a cluster": 0.5, "HSE06-D3(BJ)": 1.1, "rev-vdW-DF2": 3.1, "RPBE": 5.3, "ωB97M-V on a cluster": 1.5}, "spread_in_decades": 2.6}]}]}, "states": {"about": "All of these are r²SCAN+rVV10's, unless a key names another method. An atom's number is its place in the cell, and a bonded neighbour is any atom within about 1.3 times the sum of the covalent radii, which at a saddle can be a mere contact. Energies count from the surface before the step, with any arriving gas far away. An imaginary wavenumber is from DFT's curvature along a direction that the optimiser's model gave, so its size is roughly a lower limit. Stiff vibrations are the harmonic ones above 1300 cm⁻¹, of the atoms around the reacting bonds alone. A slab's gap and edges are those of the whole thin slab at its k-points, surface states and underside included, so they aren't the material's own. Where a molecule has no bound empty level, its LUMO is a state of its box. The dipole is the whole cell's, and is positive where its positive end is on top. Bader's charges are from VASP's smooth valence density, in basins that critic2 found, and in tests lay up to 0.23 e from those of our DFT code (about 6% of Si's, and 10% of H's). ", "in_order": [{"state": "the surface before the step", "is": "a minimum", "lengths_Å": {"Si81–O85": 1.61}, "bonded_neighbours_Å": {"Si81": "F101 1.57, O85 1.61, O78 1.61, O57 1.62", "O85": "Si81 1.61, Si61 1.61"}, "bader_charges_e": {"Si81": 3.26, "O85": -1.61}, "gap_eV": {"r²SCAN+rVV10": 7.07, "HSE06-D3(BJ)": 8.23}, "band_edges_from_the_vacuum_eV": {"r²SCAN+rVV10": {"highest_filled": -9.39, "lowest_empty": -2.33}, "HSE06-D3(BJ)": {"highest_filled": -10.3, "lowest_empty": -2.07}}, "dipole_e_Å": -1.08, "angles_deg": {"Si81–O85–Si61": 140}}, {"state": "the arriving gas", "is": "a molecule of CHF₃", "lengths_Å": {"F107–C105": 1.34}, "stiff_vibrations_per_cm": [1368, 1372, 3106], "bonded_neighbours_Å": {"C105": "H106 1.09, F107 1.34, F109 1.34, F108 1.34", "F107": "C105 1.34"}, "bader_charges_e": {"C105": 1.88, "F107": -0.67}, "homo_lumo_gap_eV": {"r²SCAN+rVV10": 9.81, "HSE06-D3(BJ)": 10.62}}, {"state": "the path's start", "is": "a minimum", "energy_eV": -0.28, "lengths_Å": {"Si81–F107": 3.26, "O85–C105": 3.39, "F107–C105": 1.35, "Si81–O85": 1.6}, "stiff_vibrations_per_cm": [1364, 1370, 3117], "bonded_neighbours_Å": {"Si81": "F101 1.57, O85 1.60, O78 1.61, O57 1.62", "O85": "Si81 1.60, Si61 1.61", "C105": "H106 1.09, F109 1.33, F108 1.34, F107 1.35", "F107": "C105 1.35"}, "bader_charges_e": {"Si81": 3.26, "O85": -1.61, "C105": 1.85, "F107": -0.68, "sum over the atoms from the gas": -0.01}, "gap_eV": {"r²SCAN+rVV10": 7.07, "HSE06-D3(BJ)": 8.25}, "dipole_e_Å": -0.91}, {"state": "the saddle", "is": "a saddle", "energy_eV": 2.53, "lengths_Å": {"Si81–F107": 1.76, "O85–C105": 2.42, "F107–C105": 2.27, "Si81–O85": 1.68}, "angles_deg": {"C105–F107–Si81": 99, "O85–Si81–F107": 84, "F107–C105–O85": 59, "Si81–O85–C105": 95}, "imaginary_wavenumber_per_cm": 259, "stiff_vibrations_per_cm": [1516, 3223], "bonded_neighbours_Å": {"Si81": "F101 1.62, F107 1.76, O78 1.64, O85 1.68, O57 1.71", "O85": "Si61 1.61, Si81 1.68", "C105": "H106 1.09, F109 1.25, F108 1.26", "F107": "Si81 1.76"}, "bader_charges_e": {"Si81": 3.28, "O85": -1.58, "C105": 1.66, "F107": -0.79, "sum over the atoms from the gas": -0.01}, "gap_eV": {"r²SCAN+rVV10": 2.32, "HSE06-D3(BJ)": 3.61}, "dipole_e_Å": -0.13}, {"state": "the path's end", "is": "a minimum", "energy_eV": 0.35, "lengths_Å": {"Si81–F107": 1.57, "O85–C105": 1.37, "F107–C105": 2.68, "Si81–O85": 2.93}, "stiff_vibrations_per_cm": [1366, 1404, 3212], "bonded_neighbours_Å": {"Si81": "F107 1.57, F101 1.57, O57 1.60, O78 1.61", "O85": "C105 1.37, Si61 1.64", "C105": "H106 1.08, F109 1.35, F108 1.37, O85 1.37", "F107": "Si81 1.57"}, "bader_charges_e": {"Si81": 3.27, "O85": -1.4, "C105": 1.8, "F107": -0.83, "sum over the atoms from the gas": -0.25}, "gap_eV": {"r²SCAN+rVV10": 7.1, "HSE06-D3(BJ)": 8.29}, "dipole_e_Å": -0.96}]}, "structures": {"about": "Positions in Å of the reacting groups and the atoms that hold them, with the vacuum along +z. The minima and saddles are r²SCAN+rVV10's. The slab is periodic in its plane, so two bonded atoms may be printed a cell apart.", "the path's start": "O57 5.32 10.98 11.77; Si61 7.48 13.94 11.82; O78 3.89 13.08 12.37; Si81 5.18 12.23 12.79; O85 6.51 13.13 12.81; F101 4.98 11.70 14.26; C105 5.73 14.75 15.68; H106 5.49 13.77 16.11; F107 4.99 14.96 14.57; F108 7.02 14.80 15.33; F109 5.48 15.74 16.54", "the saddle": "O57 5.40 11.23 11.69; Si61 7.53 13.90 11.76; O78 3.87 13.02 12.41; Si81 5.21 12.29 13.02; O85 6.71 13.03 12.84; F101 5.24 11.09 14.10; C105 7.16 13.21 15.22; H106 6.30 12.78 15.73; F107 5.04 13.36 14.41; F108 8.15 12.49 14.92; F109 7.35 14.45 15.17", "the path's end": "O57 5.47 10.94 11.93; Si61 7.78 13.99 11.70; O78 3.89 12.95 12.41; Si81 4.60 11.67 13.06; O85 7.20 13.03 12.90; F101 3.54 10.64 13.60; C105 7.86 12.84 14.08; H106 7.27 12.26 14.78; F107 5.30 12.10 14.40; F108 9.04 12.18 13.87; F109 8.18 14.03 14.64"}, "run_times": ["search for the lowest product with the learned potential PET-MAD and D3(BJ) (109 atoms): 400 s on 16 vCPUs (AMD EPYC).", "search for the step's paths with the learned potential PET-MAD and D3(BJ) (109 atoms): 3,598 s on 16 vCPUs (AMD EPYC).", "starts for a second search with the learned potential PET-MAD and D3(BJ) (109 atoms): 450 s on 8 vCPUs (AMD EPYC).", "searches for saddles and their ends with a learned potential, and not DFT (109 atoms): 139 s on one shared H100.", "single points on a second search's paths with the learned potential PET-MAD and D3(BJ) (109 atoms): 43 s on 4 vCPUs (AMD EPYC).", "first guesses at the step's saddles with the learned potential PET-MAD and D3(BJ) (109 atoms): 446 s on 16 vCPUs (AMD EPYC).", "relaxations with a learned potential, and not DFT (109 atoms): 22 s on one shared H100.", "checks of the proposed structures with the learned potential PET-MAD and D3(BJ) (109 atoms): 31 s on 8 vCPUs (AMD EPYC).", "single points of a molecule or a capped cluster in HSE06-D3(BJ), ωB97M-V, r²SCAN+rVV10, in a triple-zeta basis, in PySCF, 5 runs (5 to 16 atoms): 31 to 174 s each on 8 vCPUs (AMD EPYC, Intel Xeon).", "CCSD(T) of a molecule or a capped cluster in a triple-zeta basis, with MP2 in a quadruple-zeta one, in PySCF, 2 runs (5 to 11 atoms): 25 to 99 s each on 8 vCPUs (AMD EPYC, Intel Xeon).", "CCSD(T) of a molecule or a capped cluster in a triple-zeta basis, with MP2 in a quadruple-zeta one, in PySCF, 3 runs (16 atoms): 972 to 1,612 s each on 16 vCPUs (AMD EPYC)."]}